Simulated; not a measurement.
{"formula": "V2Ir3Pt3", "space_group": "Pm", "property": "relaxed structure and formation energy", "method": {"name": "r²SCAN", "program": "dft", "known_error": "On magnetic metals in our tests, it missed measured formation enthalpies by 0.08 eV per atom and volumes by 2% on average. Its competing phases and elements may have used any of our builds. Put on one zero, their energies agreed within 0.13 meV per atom in nine of ten, but about one magnetic run in fifty ended in another state."}, "notes": ["A learned potential took the relaxation's first steps, and DFT finished it. No distortion of lower symmetry was looked for, except any that an order of spins or orbitals brings, so the crystal may be unstable against one.", "The values with spin–orbit coupling rest on a further run, with no atom moved and the spins started along c. All the others leave it out.", "The hull is built from a list of measured and predicted phases of these elements, in the same method. Most of those were relaxed by a learned potential and then loosely by DFT, which in a few left the potential's cell as it was.", "In our tests the cohesive energies of 22 transition metals missed by 0.4 eV per atom on average, and a compound carries its elements' errors in proportion.", "The states at the Fermi level are averaged over about 0.1 eV.", "A label such as V1 counts that element's sites, in the structure's order.", "The formation energy is relative to bcc V, fcc Ir and fcc Pt.", "Our list of phases has no other structure of this formula, so none was compared."], "caution": "Some of these results are doubtful; see the notes after them.", "values": {"formation_energy_eV_per_atom": -0.468, "energy_above_hull_meV_per_atom": 71, "cohesive_energy_eV_per_atom": 6.44, "band_gap_eV": 0.0, "states_at_fermi_level_per_eV_per_atom": 0.69, "unenhanced_sommerfeld_coefficient_mJ_per_K2_per_mol_of_atoms": 1.63, "density_g_per_cm3": 18.49, "volume_Å3_per_atom": 14.19, "magnetic_order": "ferromagnetic", "kind_of_order_is_decided_in_this_method": false, "net_moment_μB_per_formula_unit": 0.64, "formation_energy_with_spin_orbit_eV_per_atom": -0.462, "band_gap_with_spin_orbit_eV": 0.0, "states_at_fermi_level_with_spin_orbit_per_eV_per_atom": 0.73, "dimensions_of_bonding": 3, "is_polar": true, "nearest_neighbours_Å": {"V–Ir": 2.66, "Ir–Pt": 2.68, "Pt–Pt": 2.69, "V–Pt": 2.69}, "neighbours": {"V1 and V2": "6 Ir at 2.66 to 2.80 Å and 6 Pt at 2.69 to 2.79 Å [anticuboctahedron]", "Ir1": "4 V (1 at 2.67, 2 at 2.70 and 1 at 2.80 Å), 4 Ir (2 at 2.68, 1 at 2.73 and 1 at 2.77 Å) and 4 Pt (2 at 2.70, 1 at 2.72 and 1 at 2.73 Å) [anticuboctahedron]", "Ir2 and Ir3": "4 V at 2.66 to 2.77 Å, 6 Pt at 2.68 to 2.79 Å and 2 Ir at 2.68 to 2.77 Å [anticuboctahedron]", "Pt1": "6 Ir at 2.68 to 2.79 Å, 4 V (3 at 2.71 and 1 at 2.79 Å) and 2 Pt at 2.71 Å [anticuboctahedron]", "Pt2": "4 V (2 at 2.69, 1 at 2.70 and 1 at 2.78 Å), 4 Pt (1 at 2.69, 2 at 2.71 and 1 at 2.76 Å) and 4 Ir (3 at 2.72 and 1 at 2.78 Å) [anticuboctahedron]", "Pt3": "2 Pt at 2.69 and 2.76 Å, 6 Ir at 2.70 to 2.75 Å and 4 V (2 at 2.72 and 2 at 2.75 Å) [anticuboctahedron]"}, "shortest_distances_of_other_pairs_Å": {"V–V": 3.76}, "lowest_mixture_of_other_formulas": [{"formula": "VIr3", "space_group": "P6_3/mmc", "share_of_atoms": 0.5, "formation_energy_eV_per_atom": -0.554, "structure_is_from": "the Materials Project"}, {"formula": "VPt3", "space_group": "Pm-3m", "share_of_atoms": 0.5, "formation_energy_eV_per_atom": -0.524, "structure_is_from": "the Materials Project"}], "energy_above_that_mixture_meV_per_atom": 71}, "structure": {"cell": {"a": 5.452, "b": 4.373, "c": 5.473, "beta": 119.56}, "sites": [["V", "1a", 0, 0, 0], ["V", "1b", 0.3326, 0.5, 0.6859], ["Ir", "1a", -0.0002, 0, 0.5115], ["Ir", "1a", 0.5003, 0, 0.0042], ["Ir", "1b", 0.8375, 0.5, 0.6784], ["Pt", "1a", 0.5005, 0, 0.5138], ["Pt", "1b", 0.3294, 0.5, 0.177], ["Pt", "1b", 0.8377, 0.5, 0.18]], "relaxed_in": "r²SCAN", "before_relaxation": {"source": "a calculated one from the Open Quantum Materials Database", "space_group": "Pm", "cell": {"a": 5.48, "b": 4.385, "c": 5.492, "beta": 119.61}, "sites": [["V", "1a", 0, 0, 0], ["V", "1b", 0.3338, 0.5, 0.6844], ["Ir", "1a", 0.0016, 0, 0.5114], ["Ir", "1a", 0.5008, 0, 0.0025], ["Ir", "1b", 0.8387, 0.5, 0.6778], ["Pt", "1a", 0.5013, 0, 0.5132], ["Pt", "1b", 0.3292, 0.5, 0.1752], ["Pt", "1b", 0.8389, 0.5, 0.1787]]}}, "notes_on_the_results": {"notes": ["The VIr₃ in the mixture lies 19 meV per atom below a measured form, which is in space group Pm-3m (COD 1538096).", "The magnetic order is undecided, since the lowest states are too close to rank with confidence. DFT often gives a metal weak moments that the real one lacks, so this one's may not be real."]}, "run_times": {"relaxation_and_ground_state": ["The learned potential PET-OMat, first guess at the structure, which DFT may not use (8 atoms): 10 s on 4 vCPUs (AMD EPYC).", "r²SCAN single point, 2 runs (8 atoms): 18 s (90 k-points, spin-polarised) and 22 s (360 k-points, light settings) on 4 vCPUs (AMD EPYC).", "r²SCAN single point, 13 runs (spin-polarised): from 11 s (8 atoms, 360 k-points, light settings) to 3.8 min (16 atoms, 384 k-points) on 16 vCPUs, summing to 11 min.", "r²SCAN relaxation (8 atoms, 320 k-points, spin-polarised, 5 steps): 33 s on 16 vCPUs (AMD EPYC).", "r²SCAN single point, 6 runs (spin-polarised, light settings): from 93 s (16 atoms, 180 k-points) to 3.1 min (16 atoms, 224 k-points) on 16 vCPUs, summing to 13 min.", "r²SCAN single point with band energies (8 atoms, 768 k-points, bands at 542 k-points, spin-polarised): 81 s on 16 vCPUs (AMD EPYC).", "r²SCAN single point with density of states (8 atoms, 189 k-points, 1,512-point k-mesh for the density of states, spin-polarised): 30 s on 16 vCPUs (AMD EPYC).", "r²SCAN+SOC single point with density of states (8 atoms, 189 k-points, 1,512-point k-mesh for the density of states): 79 s on 16 vCPUs (AMD EPYC).", "Together these used 7.5 vCPU-hours."]}}